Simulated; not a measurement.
{"formula": "MgHfRuRh", "space_group": "F-43m", "property": "Mössbauer parameters", "of": {"nucleus": "99Ru"}, "method": {"name": "r²SCAN", "program": "dft", "known_error": "In our tests its isomer shifts missed 11 measured ones by 0.06 mm/s on average, of a range of 1.9."}, "notes": ["The parameters are for atoms at rest. Velocities are for the γ ray of 89.4 keV.", "The isomer shift is against Ru metal, from the density at the nucleus by a straight line that is fitted to the measured shifts of 11 sites. Four of those are complex ions, which we calculated in salts of our own choice.", "The values leave out spin–orbit coupling."], "structure": {"cell": {"a": 6.324}, "sites": [["Mg", "4a", 0, 0, 0], ["Hf", "4b", 0.5, 0.5, 0.5], ["Ru", "4c", 0.25, 0.25, 0.25], ["Rh", "4d", 0.75, 0.75, 0.75]], "relaxed_in": "r²SCAN", "starting_structure": "a calculated one from the Alexandria database"}, "values": {"sites": {"Ru": {"isomer_shift_mm_per_s": -0.29, "quadrupole_coupling_mm_per_s": 0}}}, "ground_state": {"method": "r²SCAN", "program": "dft", "energy_above_hull_meV_per_atom": 56, "magnetic_order": "none"}, "notes_on_the_results": {"notes": ["By Löwdin's projections, Ru's d orbitals hold 7.75 electrons. These counts move charge from anions to cations, so they compare only between sites with like neighbours, and to about 0.03 electron."]}, "run_times": {"this_property": ["r²SCAN single point with electric field gradients, 2 runs (4 atoms): 19 s (18×18×18 k-mesh) and 32 s (25×25×25 k-mesh) on 4 vCPUs (AMD EPYC).", "r²SCAN single point (4 atoms, 15×15×15 k-mesh): 19 s on 4 vCPUs (AMD EPYC).", "Together these used 4.7 vCPU-minutes."]}}